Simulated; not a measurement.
{"series": "Core levels after adsorption of O on hydroxylated Al₂O₃", "what_changes": "its form and face", "about": "These values are gathered from the members' own records, and the series may have further members that aren't given here. A pair of members is compared in the methods that have both. The methods disagree on it if two put it in opposite orders, each by more than any stated margin, and it's otherwise too close to tell if one is within that margin. Signs are counted likewise. A percentage is null where the mean size is within the margin. Agreement between methods doesn't show that they're right.", "quantities": [{"quantity": "O 1s binding energy from the clean face's vacuum level, in eV", "methods_and_checks": ["Plane-wave PAW DFT in VASP 6.6.1, as the difference of total energies with and without a core hole, corrected on a surface for the hole's periodic images. Each functional takes the same structure, which r²SCAN+rVV10 in our DFT code relaxed, mostly from a learned potential's proposal. Each element's binding energies are tied to one measured line, so the functionals' agreement on their size shows little, and it's their changes between members that test them. The runs have a frozen core, and on our test molecules r²SCAN's 2p shifts of Al, Si, P and S were on average 6 to 7% larger than all-electron PySCF's, by up to 0.6 eV, and some metals' were off by as large a share or more. A small shift whose initial- and final-state parts nearly cancel can be off by a larger one. A member with unlike atoms of an element gives the sort that its note names. Unless the quantity names an element, that atom can be of another element from one member to the next, as the one that binds comes first. Outside metals each face has its own zero, its vacuum level, so a change of binding energy between faces includes that of their potentials, and spectra wouldn't show it as it stands. Members can differ in their site and coverage, and their own records have the known errors."], "members": [{"member": "hydroxylated α-Al₂O₃(0001), with 15.3 bridging OH per nm²", "note": "1s of O, bonded to O of the surface; its own record has a doubt. Its energy was slow to settle, probably as electrons drifted into a level that the hole pulls down, so every functional's value may include some or all of that transfer.", "HSE06": 535.29, "PBEsol": 535.08}, {"member": "amorphous Al₂O₃ with 7.2 OH per nm²", "note": "1s of O, bonded to O and Al of the surface; its own record has a doubt. Its energy was slow to settle, probably as electrons drifted into a level that the hole pulls down, so every functional's value may include some or all of that transfer. Its values, but for PBEsol's, are from a second start, which stops sooner, with less transfer of electrons, and where a transfer is real the first may be the better.", "HSE06": 537.69, "PBEsol": 537.45}]}, {"quantity": "shift from the substrate's own line, of a surface atom that the species has changed, in eV", "methods_and_checks": ["Plane-wave PAW DFT in VASP 6.6.1, as the difference of total energies with and without a core hole, corrected on a surface for the hole's periodic images. Each functional takes the same structure, which r²SCAN+rVV10 in our DFT code relaxed, mostly from a learned potential's proposal. Each element's binding energies are tied to one measured line, so the functionals' agreement on their size shows little, and it's their changes between members that test them. The runs have a frozen core, and on our test molecules r²SCAN's 2p shifts of Al, Si, P and S were on average 6 to 7% larger than all-electron PySCF's, by up to 0.6 eV, and some metals' were off by as large a share or more. A small shift whose initial- and final-state parts nearly cancel can be off by a larger one. A member with unlike atoms of an element gives the sort that its note names. Unless the quantity names an element, that atom can be of another element from one member to the next, as the one that binds comes first. Outside metals each face has its own zero, its vacuum level, so a change of binding energy between faces includes that of their potentials, and spectra wouldn't show it as it stands. Members can differ in their site and coverage, and their own records have the known errors."], "members": [{"member": "hydroxylated α-Al₂O₃(0001), with 15.3 bridging OH per nm²", "note": "1s of surface O bonded to H and 2 Al, and to O of the species", "r²SCAN": 3.79, "HSE06": 3.77, "PBEsol": 3.77}, {"member": "amorphous Al₂O₃ with 7.2 OH per nm²", "note": "2p3/2 of surface Al bonded to 4 O, and to O of the species", "r²SCAN": -0.11, "HSE06": -0.1, "PBEsol": -0.09}], "agreement": {"margin": 0.1, "all methods": {"on_each_member's_sign": {"agree": 1, "disagree": 0, "too_close_to_tell": 1}, "on_each_pair's_order": {"agree": 1, "disagree": 0}}, "HSE06 against r²SCAN": {"on_each_member's_sign": {"agree": 1, "disagree": 0, "too_close_to_tell": 1}, "on_each_pair's_order": {"agree": 1, "disagree": 0}, "mean_difference": -0.005, "mean_absolute_difference_as_percent_of_the_mean_size": 0.8, "mean_absolute_difference_in_changes_between_members_as_percent_of_their_mean_size": 0.8}, "PBEsol against r²SCAN": {"on_each_member's_sign": {"agree": 1, "disagree": 0, "too_close_to_tell": 1}, "on_each_pair's_order": {"agree": 1, "disagree": 0}, "mean_difference": 0.0, "mean_absolute_difference_as_percent_of_the_mean_size": 1.0, "mean_absolute_difference_in_changes_between_members_as_percent_of_their_mean_size": 1.0}}}]}